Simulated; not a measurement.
{"formula": "Cu2In2Se3S", "space_group": "C2", "property": "Seebeck coefficient against doping and temperature", "of": {"carriers": "holes"}, "method": {"name": "Boltzmann equation at a constant relaxation time, on r²SCAN's bands with spin–orbit coupling", "program": "The DFT code and BoltzTraP2 26.3.1", "known_error": "In our tests on six undoped semimetals at 300 K, it had the wrong sign in four, and missed the measured coefficients by 9 to 177 μV/K. In later tests with the DFT code on ScAs and WSi₂, whose bands overlap by over 1 eV, it had the right signs, and missed their small coefficients by up to 7 μV/K. In our tests on 18 doped crystals with gaps under 1 eV in r²SCAN, it missed 76 measured coefficients by 24 μV/K in the median, and nine in ten by under 100."}, "notes": ["BoltzTraP2 interpolated the bands from 402 k-points that symmetry leaves distinct, and misses further points near the edges by about 2 meV.", "The undoped values hang on the gap, and the coefficient above all on the assumption that electrons and holes have the same relaxation time.", "Each mass is that of one parabolic band with as many holes and the same conductivity or Seebeck coefficient. Those are of the holes alone, and count the undoped crystal's own among them.", "The values without an axis are for grains of all orientations side by side. In so low a symmetry the axes are the conductivity's principal ones, which are found anew at each doping and temperature.", "While one sign of carrier conducts, the coefficient depends on how the relaxation time changes with energy, and not on its length. The second set of values has scattering in proportion to the density of states, which in doped crystals missed measurements by more, nearly always falling short, and sometimes had the wrong sign.", "Doping only moves the Fermi level in the static crystal's bands, which is crude at 10²¹ per cm³. Phonon drag and polarons are left out, and whether the crystal can be so doped or so heated isn't calculated.", "The remaining notes are on the crystal's structure and ground state.", "r²SCAN puts Cu's and Ag's filled d levels too high, so such a compound's gap is typically 0.6 to 1.1 eV too narrow, and can close."], "caution": "Some of these results are doubtful; see the notes after them.", "values": {"net_doping_per_cm3": [1e+18, 1e+19, 1e+20, 1e+21], "seebeck_coefficient_microvolt_per_K": {"300 K": [160, 364, 198, 72], "600 K": [-87, 133, 287, 127], "900 K": [-72, -16, 278, 164]}, "seebeck_coefficient_with_scattering_by_density_of_states_microvolt_per_K": {"300 K": [-281, -187, 104, 39], "600 K": [-89, -151, -188, 60], "900 K": [-58, -77, -166, -12]}, "seebeck_coefficient_by_axis_microvolt_per_K": {"best conducting": {"300 K": [195, 357, 191, 70], "600 K": [-91, 147, 283, 126], "900 K": [-78, -23, 282, 165]}, "second": {"300 K": [146, 366, 200, 72], "600 K": [-90, 126, 288, 126], "900 K": [-76, -22, 273, 167]}, "third": {"300 K": [133, 370, 204, 74], "600 K": [-78, 125, 291, 130], "900 K": [-62, -3, 277, 161]}}, "conductivity_over_relaxation_time_1e18_per_ohm_m_s": {"300 K": [0.055, 0.29, 2.9, 28], "600 K": [0.75, 0.58, 2.8, 26], "900 K": [2.0, 1.7, 2.9, 24]}, "conductivity_over_relaxation_time_by_axis_1e18_per_ohm_m_s": {"best conducting": {"300 K": [0.059, 0.34, 3.3, 29], "600 K": [0.78, 0.61, 3.0, 28], "900 K": [2.1, 1.8, 3.1, 25]}, "second": {"300 K": [0.054, 0.28, 2.7, 27], "600 K": [0.76, 0.58, 2.7, 26], "900 K": [2.0, 1.7, 2.8, 23]}, "third": {"300 K": [0.051, 0.26, 2.6, 26], "600 K": [0.72, 0.56, 2.6, 25], "900 K": [1.9, 1.7, 2.8, 23]}}, "undoped_seebeck_coefficient_microvolt_per_K": {"300 K": -183, "600 K": -101, "900 K": -77}, "undoped_seebeck_coefficient_with_scattering_by_density_of_states_microvolt_per_K": {"300 K": -170, "600 K": -80, "900 K": -56}, "undoped_seebeck_coefficient_by_axis_microvolt_per_K": {"best conducting": {"300 K": -186, "600 K": -105, "900 K": -82}, "second": {"300 K": -185, "600 K": -104, "900 K": -80}, "third": {"300 K": -177, "600 K": -93, "900 K": -67}}, "undoped_conductivity_over_relaxation_time_1e18_per_ohm_m_s": {"300 K": 0.1, "600 K": 0.83, "900 K": 2.1}, "undoped_conductivity_over_relaxation_time_by_axis_1e18_per_ohm_m_s": {"best conducting": {"300 K": 0.11, "600 K": 0.86, "900 K": 2.2}, "second": {"300 K": 0.11, "600 K": 0.83, "900 K": 2.1}, "third": {"300 K": 0.1, "600 K": 0.79, "900 K": 2.0}}, "undoped_carriers_of_each_sign_per_cm3": {"300 K": 2.1e+17, "600 K": 2.6e+18, "900 K": 8.9e+18}, "fermi_level_below_the_valence_band_top_eV": {"300 K": [-0.09, -0.03, 0.04, 0.18], "600 K": [-0.2, -0.14, -0.01, 0.16], "900 K": [-0.28, -0.24, -0.09, 0.13]}, "conductivity_mass_in_electron_masses": {"300 K": [0.97, 0.97, 0.99, 1.0], "600 K": [1.0, 1.0, 1.0, 1.1], "900 K": [1.1, 1.1, 1.1, 1.2]}, "seebeck_mass_in_electron_masses": {"300 K": [1.8, 1.8, 2.0, 2.5], "600 K": [2.2, 2.2, 2.3, 2.4], "900 K": [2.3, 2.3, 2.3, 2.3]}, "highest_power_factor_over_relaxation_time_1e10_W_per_m_K2_s": {"300 K": 16, "600 K": 43, "900 K": 64}, "doping_at_that_power_factor_per_cm3": {"300 K": 5e+20, "600 K": 9e+20, "900 K": 1e+21}, "seebeck_coefficient_at_that_power_factor_microvolt_per_K": {"300 K": 103, "600 K": 137, "900 K": 164}, "gap_of_these_bands_eV": 0.13}, "structure": {"cell": {"a": 12.878, "b": 5.727, "c": 5.736, "beta": 116.42}, "sites": [["Cu", "4c", 0.118, 0, 0.8516], ["In", "4c", 0.1237, 0.4808, 0.3776], ["Se", "2a", 0, 0.7674, 0], ["Se", "4c", 0.2502, 0.2362, 0.2175], ["S", "2b", 0, 0.215, 0.5]], "relaxed_in": "r²SCAN", "starting_structure": "a calculated one, made by putting other elements into a structure from the Materials Project or the Crystallography Open Database and relaxing it with the learned potential PET-OMat"}, "ground_state": {"method": "r²SCAN", "program": "dft", "energy_above_hull_meV_per_atom": 2, "magnetic_order": "none"}, "notes_on_the_results": {"notes": ["The undoped crystal's own electrons and holes change the coefficient by 10 μV/K or more up to 10¹⁸ per cm³ at 300 K, up to 10¹⁹ at 600 K and up to 10²⁰ at 900 K, and the second set's often at heavier doping and lower temperature too. Those values, of which some even have their sign reversed, hang on the gap, and on giving electrons and holes the same relaxation time. r²SCAN usually makes a gap too narrow. HSE06 gives these bands a gap of 0.85 eV.", "The bands have a gap of 0.13 eV, against a gap of 0.15 eV without spin–orbit coupling. A narrow gap or an overlap can change much with the method, and these results with it.", "Within 0.3 eV of their top, the valence bands have maxima at Γ (one valley), at Γ (one valley, 0.03 eV lower) and at Γ (one valley, with one spin, 0.10 eV lower). Where the coupling parts the spins, a valley that is named for a point may lie beside it.", "The highest power factor is sought among the dopings of 10¹⁷ to 10²¹ per cm³ that give the coefficient the carriers' own sign, and leave the Fermi level within 0.5 eV of the gap. At 900 K it is still rising at one of those limits."]}, "run_times": {"this_property": ["r²SCAN+SOC single point with band energies, 4 runs (8 atoms, 96 k-points): from 24 s (bands at 29 k-points) to 68 s (bands at 182 k-points) on 16 vCPUs (AMD EPYC), summing to 3.0 min.", "BoltzTraP2, band interpolation and Boltzmann transport (8 atoms, 12 bands, 402 irreducible k-points): 20 s on 4 vCPUs (AMD EPYC).", "BoltzTraP2, band interpolation and search for valleys (8 atoms, 12 bands, 402 irreducible k-points): 19 s on 4 vCPUs (AMD EPYC).", "Together these used 50 vCPU-minutes."]}}